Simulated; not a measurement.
{"formula": "YZn3N3", "space_group": "P6_3/mmc", "property": "point defect", "of": {"defect": "Al on Zn's site", "site": ["Zn", "2c", "1/3", "2/3", 0.25]}, "method": {"name": "r²SCAN supercell at one k-point, searched from several starting structures in PBEsol, corrected for its size, and set against HSE06's band edges", "program": "VASP 6.6.1, with our DFT code for the band edges and the permittivity, and pydefect 0.10.1 for the correction", "known_error": "Twenty donors' levels were 0.15 eV from measured ones on average, but the seven deeper than 0.1 eV were 0.4 off and the worst 1.4; formation energies were 0.5 eV off for Schottky and Frenkel pairs, nearly all in halides, and a like calculation of neutral oxygen vacancies was 0.8 eV off."}, "notes": ["Charges from +1 to −1 were calculated, in a supercell of 126 atoms whose images lie 10.2 Å apart. There, at one mean-value k-point, away from Γ, VASP relaxed twelve defect structures with PBEsol, and then, with r²SCAN, the best at each charge that the defect held. A relaxation stops, often at its first step in the second functional, once it is predicted to gain under 4 meV more in the first or 8 meV in the second, and that gain is counted. One that runs out of steps may have up to 50 meV left. The size correction (after Kumagai and Oba) uses a static permittivity of 21 to 22 by axis. Of two sites it is on the one that is lowest at a charge of +1, by 0.33 eV in PBEsol. Its other charges were started only there, and on another site its levels may differ.", "Only the nearest neighbours are listed, so longer bonds may be left out."], "caution": "Some of these results are doubtful; see the notes after them.", "structure": {"cell": {"a": 3.4, "c": 17.219}, "sites": [["Y", "2a", 0, 0, 0], ["Zn", "2c", "1/3", "2/3", 0.25], ["Zn", "4f", "1/3", "2/3", 0.6329], ["N", "2d", "1/3", "2/3", 0.75], ["N", "4f", "1/3", "2/3", 0.0802]], "relaxed_in": "r²SCAN", "starting_structure": "a guess, made by putting other elements into a structure that a learned potential had relaxed, and scaling its cell"}, "values": {"host_band_gap_eV": 1.84, "stable_charges": [1, 0], "transition_levels": [{"charges": "+1/0", "above_valence_band_eV": 1.84, "below_conduction_band_eV": 0.01, "kind": "shallow donor"}], "formation_energy_with_fermi_level_at_valence_band_top_eV": {"+1": -0.53, "0": 1.3}, "formation_energy_with_fermi_level_in_mid_gap_eV": 0.39, "growth_for_these_energies": {"chemical_potentials_from_elements_at_0_K_eV": {"Al": -3.04, "Zn": 0.0}, "in_equilibrium_with": ["elemental Zn", "solid Y₂Zn₃N₄ from our own calculations", "solid AlN from the Materials Project"]}}, "ground_state": {"method": "r²SCAN", "program": "our DFT code", "energy_above_hull_meV_per_atom": 0, "magnetic_order": "none"}, "notes_on_the_results": {"notes": ["Aligned by the mean electrostatic potential, HSE06's valence-band top lies 0.68 eV below r²SCAN's, and its conduction-band bottom 0.18 eV above r²SCAN's, whose gap is 0.98 eV with the supercell's settings. Unless it is said below, a deep level stays put while those edges move, so its depth changes by that edge's shift.", "The level (+1/0) is shallow: no deeper state of its electron was found by a search that began in PBEsol, and a hydrogen-like model with a calculated band mass of 0.18 free-electron masses binds it by under 0.01 eV.", "At a charge of +1, it has 4 N at 1.88 to 2.13 Å, where Zn had 3 N at 1.96 Å, and lies 0.4 Å off the site.", "By these energies the crystal can't form from N₂ at 1000 K and 1 bar (−1.03 eV for N), so the growth that needs the least of that gas is taken, whether or not it is the best.", "At a charge of −1 the extra electrons spread widely from each of the search's usual starting structures that settled in PBEsol, whose conduction band lies too low. So three distorted starting structures were relaxed again at a k-point where that band lies 0.38 eV higher. None gave a settled structure with those electrons localised in the gap. A DX centre isn't ruled out.", "With the Fermi level at the valence-band top, the formation energy is 4.95 eV at a charge of −1. By these runs that charge is never stable, and in a larger cell the defect may not keep it.", "With the Fermi level less than 0.53 eV above the valence-band top its energy is below zero, so it would form until it had pushed the Fermi level back.", "The remaining notes are on the crystal's structure and ground state.", "At its size, the gap in r²SCAN is typically 20 to 40% too narrow, by our tests, and can be under half the real one."]}, "run_times": {"this_property": ["Our DFT code, r²SCAN single point (14 atoms, 98 k-points): 8 s on 4 vCPUs (AMD EPYC).", "Our DFT code, HSE06 single point (14 atoms, 128 k-points): 29 s on 16 vCPUs (AMD EPYC).", "Our DFT code, r²SCAN single point with band energies (14 atoms, 162 k-points, bands at 4 k-points): 10 s on 4 vCPUs (AMD EPYC).", "Our DFT code, r²SCAN DFPT Γ-point phonons, permittivity and Born charges with their ground state (14 atoms, 162 k-points, 507-point k-mesh for the density and further k-points of its own for the field's response): 88 s on 16 vCPUs (AMD EPYC).", "pydefect, finite-size charge corrections, 10 runs: 2 to 4 s each on 4 vCPUs, summing to 28 s.", "Its runs, timed or not, include those on the perfect crystal, and any on an element, but not those behind its hull of competing phases."]}}